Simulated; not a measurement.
{"formula": "TbYO2(O2)", "space_group": "Cm", "property": "relaxed structure and formation energy", "method": {"name": "r²SCAN", "program": "our DFT code", "known_error": "On compounds of trivalent lanthanides with 4f in the core in our tests, it missed measured volumes by 1.5% and five formation enthalpies by 0.1 eV per atom on average. Its competing phases and elements may have used any of our builds. Put on one zero, their energies agreed within 0.13 meV per atom in nine of ten, but about one magnetic run in fifty ended in another state."}, "notes": ["A learned potential took the relaxation's first steps, and DFT finished it. No distortion of lower symmetry was looked for, except any that an order of spins or orbitals brings, so the crystal may be unstable against one.", "The hull is built from a list of measured and predicted phases of these elements, in the same method. Most of those were relaxed by a learned potential and then loosely by DFT, which in a few left the potential's cell as it was.", "A label such as O1 counts that element's sites, in the structure's order.", "Our list of phases has no other structure of this formula, so none was compared.", "Tb is calculated as trivalent, with its 4f electrons held in the core, so their moment and levels are left out. Its PAW file is pslibrary's, regenerated with an added f projector that was set by agreement with VASP.", "Holding 4f in the core leaves false steps in formation energy from one lanthanide to the next. In our tests against measurement, and relative to La₂O₃, the sesquioxides in plain r²SCAN are bound too weakly by 0.4 eV for each Pr, 0.25 for Nd and 0.1 for Sm, and too strongly by up to 0.1 for Tb to Er and 0.2 for Tm. Gd's and Lu's, with 4f in the valence, are 0.15 and 0.2 too weak on that scale. The steps are smaller in alloys. The energy above the hull mostly cancels these steps. A frozen 4f shell overstates the lanthanides' contraction. In our r²SCAN tests against measured cells, insulators' volumes were typically 2% too large with Pr or Nd and 1 to 2% too small with Dy to Tm, against 0.5% too large with Y, La or Lu. Tb's filled 4f level can really lie above the anions' bands, and narrow the gap greatly. Tb₂O₃'s measured optical gap is 3.8 eV (quoted by Gillen et al., arXiv:1208.0503), while in our test HSE06 gave 5.1 with Tb's 4f shell frozen.", "The gap in r²SCAN is usually too narrow, unless a real 4f level lies inside it."], "structure": {"cell": {"a": 6.576, "b": 3.817, "c": 6.231, "beta": 97.64}, "sites": [["Tb", "2a", 0, 0, 0], ["Y", "2a", 0.3875, 0, 0.4597], ["O", "2a", 0.0448, 0, 0.375], ["O", "2a", 0.343, 0, 0.0867], ["O", "2a", 0.6086, 0, 0.7948], ["O", "2a", 0.7798, 0, 0.6623]], "relaxed_in": "r²SCAN", "before_relaxation": {"source": "a calculated one from the Open Quantum Materials Database", "space_group": "Cm", "cell": {"a": 6.821, "b": 3.706, "c": 6.167, "beta": 96.29}, "sites": [["Tb", "2a", 0, 0, 0], ["Y", "2a", 0.3644, 0, 0.4583], ["O", "2a", 0.0352, 0, 0.3756], ["O", "2a", 0.3293, 0, 0.0837], ["O", "2a", 0.5902, 0, 0.7817], ["O", "2a", 0.7743, 0, 0.6743]]}}, "values": {"formation_energy_eV_per_atom": -3.239, "energy_above_hull_meV_per_atom": 1, "band_gap_eV": 4.23, "gap_is_direct": false, "least_direct_gap_eV": 4.62, "density_g_per_cm3": 6.68, "volume_Å3_per_atom": 12.92, "magnetic_order_without_4f_moments": "none", "dimensions_of_bonding": 3, "is_polar": true, "nearest_neighbours_Å": {"O–O": 1.48, "Tb–O": 2.25, "Y–O": 2.25}, "neighbours": {"Tb": "8 O at 2.25 to 2.72 Å [distorted TbO₈ cube]", "Y": "8 O at 2.25 to 2.72 Å [distorted YO₈ cube]", "O1": "3 Y (1 at 2.25 and 2 at 2.27 Å) and 1 Tb at 2.32 Å", "O2": "3 Tb (1 at 2.25 and 2 at 2.27 Å) and 1 Y at 2.30 Å", "O3": "1 O at 1.48 Å, 1 Y at 2.38 Å and 3 Tb (2 at 2.46 and 1 at 2.72 Å)", "O4": "1 O at 1.48 Å, 1 Tb at 2.39 Å and 3 Y (2 at 2.44 and 1 at 2.72 Å)"}, "shortest_distances_of_other_pairs_Å": {"Tb–Y": 3.57, "Tb–Tb": 3.8, "Y–Y": 3.8}, "lowest_mixture_of_other_formulas": [{"formula": "Tb2O2(O2)", "space_group": "C2/m", "share_of_atoms": 0.5, "formation_energy_eV_per_atom": -3.25, "structure_is_by_analogy": true}, {"formula": "Y2O3", "space_group": "Ia-3", "share_of_atoms": 0.417, "formation_energy_eV_per_atom": -3.871, "structure_is_from": "the Materials Project"}, {"formula": "O2", "space_group": "C2/m", "share_of_atoms": 0.083, "formation_energy_eV_per_atom": -0.028, "structure_is_from": "the Materials Project"}], "energy_above_that_mixture_meV_per_atom": 1}, "notes_on_the_results": {"notes": ["Through its 8 O, Tb shares edges with 6 Tb and 6 Y. Through its 8 O, Y shares edges with 6 Tb and 6 Y.", "The formation energy is relative to hcp Tb (taken without spin, though weak 5d moments would lower that metal by about 20 meV per atom in r²SCAN with 4f frozen), hcp Y (ferromagnetic in r²SCAN, unlike the real metal; the moments lower that metal by about 40 meV per Y atom) and O₂ molecules.", "No moments survive from a start with parallel spins.", "The band gap is indirect, from the zone-boundary point k = (0.5, 0.5, −0.5) to the zone-boundary point k = (0, 0, 0.5). The least direct gap lies at a point near k = (1, 0.28, −0.47). Here k is in the reciprocal axes of the conventional cell."]}, "run_times": {"relaxation_and_ground_state": ["The learned potential PET-OMat, first guess at the structure, which DFT may not use (6 atoms): 11 s on 4 vCPUs (AMD EPYC).", "Our DFT code, r²SCAN single point, 2 runs (6 atoms): 11 s (120 k-points, spin-polarised) and 13 s (500 k-points) on 4 vCPUs (Intel Xeon).", "Our DFT code, r²SCAN relaxation (6 atoms, 120 k-points, 9 steps): 15 s on 4 vCPUs (Intel Xeon).", "Our DFT code, r²SCAN single point with band energies, 3 runs (6 atoms, 120 k-points): from 14 s (bands at 63 k-points) to 22 s (bands at 218 k-points) on 4 vCPUs (Intel Xeon), summing to 51 s.", "Together these used 6.7 vCPU-minutes."]}}